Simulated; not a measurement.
{"material": "amorphous C₄₈N₂₃Si₂₁H₈ at 2.796 g/cm³", "family": "covalent amorphous films", "design": {"base": "C", "second": "H", "second_percent": 8, "third": "Si", "third_percent": 21, "fourth": "N", "fourth_percent": 23, "packing": 92}, "nominal_atomic_percent": {"C": 48.0, "H": 8.0, "N": 23.0, "Si": 21.0}, "method": "One cell of this glass, which learned potentials quenched from the melt and DFT then relaxed. One cell's values scatter about the glass's. Springs hindered gas molecules from forming while it was hot, and where there is Si they also hinder any O from bonding to C or H. The density is an input. So fast a quench leaves far more dangling bonds than a real film has, and the composition may really crystallise or unmix. VASP then calculated the cells in r²SCAN+rVV10 at one k-point, without spin. A cell counts as relaxed if no force is over 0.15 eV/Å. A learned potential proposes how the ions follow a strain or a field, and directions in which it slides are pinned. That can leave one cell's modulus a fifth too high. The moduli are Voigt's averages, an upper bound. Neighbours are counted within 0.4 Å of the sum of their covalent radii but not across four-membered rings, and their means are over the atoms other than hydrogen. The mean bond length averages each kind of bond's median, and leaves out bonds to hydrogen. The formation energy is from the elements' crystals and molecules, whose runs had their own cutoff and k-meshes, with no correction. The electrons' responses are plain r²SCAN's. The spectrum is of independent electrons on a finer mesh, with the empty bands raised by HSE06's shift. The index is at 633 nm, from ε∞ in a finite field, with that spectrum's dispersion. A defect's absorption can pull a cell's index below √ε∞.", "check_against_measurements": {"summary": "Against measurements on deposited films, at their measured densities, this method's mean error, and its root-mean-square error in a change, were: Young's modulus 15% high and 31% (9 cases, and 4 with no value); index 31% high and 76% (10 cases, and 7 with no value); dielectric constant κ 4% low and 23% (13 cases, and 1 with no value). Over amorphous materials of all sorts, they were 1% high and 2% for 50 bond lengths, and 1% high and 13% for 53 coordination numbers. The index did no better than predicting no change. No formation energy or thermal conductivity was compared.", "properties": {"Young's modulus": {"bar": "missed, with an error in a change of 31%, against a bar of 22% and 143% for predicting no change", "least_change_taken_as_resolved": "37%"}, "dielectric constant κ": {"bar": "missed, with an error in a change of 23%, against a bar of 15% and 40% for predicting no change", "least_change_taken_as_resolved": "27%"}, "mean bond length": {"bar": "missed, with an error in a change of 2.7% among films, against a bar of 2% and 22% for predicting no change", "least_change_taken_as_resolved": "4%"}, "mean coordination number": {"bar": "missed, with an error in a change of 13% (15% among films), against a bar of 10% and 69% for predicting no change", "least_change_taken_as_resolved": "17%"}}, "failed": {"refractive index": "an error in a change of 76%, against a bar of 3.5% and 18% for predicting no change"}}, "caution": "Some of these results are doubtful; see the notes after them.", "atoms_in_the_cell": {"C": 52, "H": 9, "N": 25, "Si": 23}, "density_g_per_cm3": 2.796, "youngs_modulus_gpa": 280.908, "mean_coordination": 3.37, "mean_bond_length_angstrom": 1.626, "formation_energy_ev_per_atom": -0.172, "pressure_gpa": 6.804, "bulk_modulus_gpa": 192.917, "shear_modulus_gpa": 111.71, "failures": [], "structure_from_the_learned_potential": {"cubic_cell_side_angstrom": 9.892, "positions_angstrom": {"C": [[3.455, 6.533, 5.785], [7.68, 9.189, 7.291], [0.771, 0.034, 7.629], [8.191, 6.935, 0.891], [5.283, 1.391, 4.055], [5.752, 2.284, 6.417], [2.64, 2.822, 7.772], [3.482, 0.3, 5.283], [1.68, 4.084, 9.534], [8.634, 8.447, 7.935], [4.568, 2.798, 3.96], [0.692, 6.26, 8.87], [2.711, 1.585, 7.128], [8.007, 0.592, 6.631], [2.272, 0.292, 7.813], [1.602, 8.029, 0.143], [3.701, 5.317, 5.132], [6.612, 4.258, 4.782], [3.087, 8.934, 7.354], [2.816, 4.035, 7.027], [3.409, 8.977, 5.902], [3.568, 2.795, 5.13], [4.839, 7.852, 4.189], [0.179, 8.776, 8.081], [1.692, 5.217, 8.749], [5.083, 9.136, 3.739], [5.485, 6.599, 3.873], [3.315, 4.052, 5.705], [6.671, 3.499, 6.253], [7.478, 6.794, 9.624], [6.161, 0.25, 3.218], [5.392, 4.063, 4.093], [2.344, 7.677, 7.658], [4.175, 0.323, 4.04], [8.065, 7.12, 8.256], [2.435, 5.243, 7.589], [4.64, 5.365, 3.949], [8.379, 8.959, 1.944], [1.183, 7.71, 8.633], [7.31, 9.517, 1.187], [7.732, 3.464, 5.27], [7.224, 0.685, 5.306], [3.16, 1.579, 5.812], [8.498, 9.316, 3.325], [3.839, 7.79, 5.245], [9.168, 7.977, 1.223], [2.689, 6.518, 6.993], [2.209, 2.913, 9.095], [0.713, 7.902, 1.166], [6.044, 1.362, 5.323], [7.437, 0.053, 3.986], [6.279, 0.294, 1.741]], "H": [[1.152, 4.123, 0.56], [8.336, 1.814, 3.185], [2.444, 0.406, 8.886], [0.219, 6.182, 9.843], [4.761, 2.677, 6.405], [2.117, 2.037, 9.715], [9.372, 1.42, 0.179], [0.698, 8.111, 6.11], [7.357, 9.382, 0.112]], "N": [[4.692, 7.843, 9.524], [6.011, 3.281, 9.028], [4.573, 2.54, 1.233], [9.882, 2.737, 6.899], [5.145, 0.642, 8.966], [4.985, 5.308, 0.847], [3.253, 7.148, 2.022], [8.316, 4.415, 8.302], [9.695, 4.672, 1.886], [6.291, 8.67, 7.218], [3.498, 9.818, 1.227], [9.669, 5.493, 6.135], [7.735, 1.518, 7.815], [0.006, 8.088, 5.363], [0.722, 3.659, 4.307], [5.697, 5.816, 7.881], [0.423, 0.957, 4.842], [9.205, 2.405, 0.0], [2.663, 4.419, 2.292], [2.081, 1.827, 2.684], [1.189, 6.28, 3.687], [8.383, 6.2, 3.788], [1.672, 9.048, 3.344], [7.294, 4.076, 1.596], [9.145, 2.032, 2.611]], "Si": [[6.642, 4.386, 7.88], [6.957, 6.127, 4.738], [5.638, 6.4, 9.552], [6.086, 1.808, 8.165], [9.76, 6.517, 4.762], [5.771, 3.75, 0.779], [1.114, 4.726, 3.004], [8.819, 3.222, 1.442], [3.92, 5.613, 2.19], [4.852, 0.894, 0.768], [4.893, 8.999, 8.229], [2.78, 0.282, 2.745], [9.502, 3.843, 5.625], [6.692, 6.969, 6.984], [9.204, 5.766, 7.782], [3.404, 2.905, 2.463], [0.629, 2.107, 3.608], [3.373, 8.183, 0.667], [8.85, 2.779, 8.279], [1.713, 7.506, 2.662], [9.805, 1.09, 6.449], [8.214, 5.547, 2.155], [0.214, 9.298, 4.211]]}}, "structure_relaxed_by_dft": {"cubic_cell_side_angstrom": 9.892, "positions_angstrom": {"C": [[3.477, 6.535, 5.798], [7.683, 9.212, 7.282], [0.773, 0.043, 7.656], [8.182, 6.886, 0.867], [5.26, 1.384, 4.039], [5.758, 2.286, 6.403], [2.659, 2.828, 7.796], [3.471, 0.3, 5.292], [1.669, 4.082, 9.548], [8.63, 8.463, 7.925], [4.564, 2.795, 3.975], [0.676, 6.264, 8.878], [2.718, 1.591, 7.14], [8.001, 0.606, 6.616], [2.274, 0.291, 7.823], [1.583, 8.018, 0.158], [3.722, 5.313, 5.148], [6.638, 4.257, 4.755], [3.088, 8.939, 7.364], [2.827, 4.043, 7.05], [3.401, 8.981, 5.915], [3.58, 2.798, 5.147], [4.834, 7.852, 4.175], [0.171, 8.778, 8.087], [1.667, 5.214, 8.753], [5.088, 9.139, 3.748], [5.484, 6.599, 3.827], [3.328, 4.058, 5.722], [6.672, 3.481, 6.216], [7.484, 6.771, 9.606], [6.151, 0.252, 3.217], [5.391, 4.05, 4.083], [2.337, 7.682, 7.664], [4.165, 0.319, 4.045], [8.056, 7.135, 8.242], [2.42, 5.248, 7.597], [4.646, 5.332, 3.964], [8.371, 8.915, 1.933], [1.163, 7.721, 8.639], [7.23, 9.385, 1.198], [7.769, 3.455, 5.249], [7.216, 0.695, 5.299], [3.149, 1.583, 5.823], [8.523, 9.381, 3.301], [3.839, 7.794, 5.242], [9.161, 7.96, 1.234], [2.687, 6.528, 7.006], [2.214, 2.91, 9.116], [0.721, 7.877, 1.207], [6.014, 1.326, 5.33], [7.455, 0.073, 3.968], [6.254, 0.248, 1.739]], "H": [[1.128, 4.128, 0.568], [8.369, 1.843, 3.205], [2.448, 0.408, 8.898], [0.173, 6.172, 9.834], [4.773, 2.701, 6.456], [2.121, 2.025, 9.732], [9.343, 1.438, 0.181], [0.775, 8.101, 6.055], [7.264, 9.248, 0.121]], "N": [[4.693, 7.835, 9.52], [6.014, 3.292, 9.015], [4.586, 2.534, 1.237], [9.89, 2.751, 6.898], [5.144, 0.647, 8.965], [4.992, 5.3, 0.835], [3.266, 7.143, 2.034], [8.305, 4.432, 8.269], [9.689, 4.678, 1.9], [6.291, 8.683, 7.22], [3.48, 9.818, 1.201], [9.711, 5.52, 6.137], [7.743, 1.528, 7.815], [0.028, 8.115, 5.359], [0.732, 3.668, 4.308], [5.688, 5.837, 7.852], [0.466, 0.97, 4.857], [9.189, 2.427, 9.891], [2.675, 4.433, 2.302], [2.097, 1.829, 2.679], [1.187, 6.285, 3.703], [8.379, 6.227, 3.793], [1.688, 9.048, 3.357], [7.286, 4.057, 1.613], [9.173, 2.02, 2.605]], "Si": [[6.625, 4.397, 7.843], [6.944, 6.127, 4.729], [5.639, 6.39, 9.534], [6.09, 1.81, 8.161], [9.754, 6.541, 4.769], [5.775, 3.746, 0.769], [1.123, 4.738, 3.014], [8.82, 3.223, 1.458], [3.964, 5.624, 2.203], [4.852, 0.887, 0.764], [4.895, 9.0, 8.225], [2.782, 0.274, 2.734], [9.502, 3.867, 5.625], [6.696, 6.988, 6.965], [9.204, 5.784, 7.762], [3.412, 2.916, 2.457], [0.652, 2.115, 3.617], [3.371, 8.167, 0.672], [8.852, 2.799, 8.272], [1.731, 7.501, 2.685], [9.807, 1.103, 6.452], [8.189, 5.549, 2.171], [0.225, 9.325, 4.204]]}}, "notes_on_the_results": {"known_limit": "A later test found that the cells of amorphous C₄₈N₂₃Si₂₁H₈ at 2.796 g/cm³ (a packing of 92) have partly unmixed. On average, C is 68% of the atoms in a cell's richer half and 24% in the other, where a random mix would give about 56% and 40%. The means over the cells may therefore depend on their size, and needn't be a uniform film's. "}, "run_times": ["melt and quenches on learned NEPs in LAMMPS, and an anneal on PET-MAD-S 1.6, 6 runs (104 to 109 atoms): 3,231 to 4,633 s each on 4 vCPUs (AMD EPYC, Intel Xeon).", "r²SCAN+rVV10 relaxation in VASP, 5 runs (104 to 109 atoms): 252 to 486 s each on 16 vCPUs (AMD EPYC).", "r²SCAN response to a field in VASP, 3 runs (104 to 109 atoms): 1,887 to 2,134 s each on 16 vCPUs (AMD EPYC).", "r²SCAN+rVV10 force constants in VASP, 3 runs (104 to 109 atoms): 341 to 446 s each on 16 vCPUs (AMD EPYC).", "r²SCAN+rVV10 elastic constants in VASP, 5 runs (104 to 109 atoms): 425 to 917 s each on 16 vCPUs (AMD EPYC, Intel Xeon).", "HSE06 levels in VASP, 3 runs (104 to 109 atoms): 82 to 109 s each on 16 vCPUs (AMD EPYC, Intel Xeon).", "r²SCAN optical spectrum in VASP, 3 runs (104 to 109 atoms): 266 to 399 s each on 16 vCPUs (AMD EPYC)."]}